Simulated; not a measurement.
{"formula": "Y4C7", "space_group": "P2_1/c", "property": "pair of antisites", "of": {"defect": "C and Y on each other's sites", "ends_as": "another defect, in which an exchanged atom lies far from the site that it was given", "charge": 0}, "method": {"name": "r²SCAN supercell, relaxed in a fixed cell", "program": "dft", "known_error": "It wasn't checked against measurement; in seven tests a larger cell changed it by up to 0.34 eV, and may change it by more where the two atoms aren't neighbours or leave their sites."}, "notes": ["Two nearby atoms of unlike elements, from among C and Y, were exchanged in a supercell of 110 atoms that repeats every 11.0 Å, and all atoms were relaxed in the fixed cell.", "An element's sites are numbered in the order in which the structure lists them."], "caution": "Some of these results are doubtful; see the notes after them.", "structure": {"cell": {"a": 3.712, "b": 13.71, "c": 6.471, "beta": 104.61}, "sites": [["Y", "4e", 0.0542, 0.1632, 0.1605], ["Y", "4e", 0.3675, 0.0553, 0.7397], ["C", "2a", 0, 0, 0], ["C", "4e", 0.2667, 0.6049, 0.0495], ["C", "4e", 0.3805, 0.6964, 0.0472], ["C", "4e", 0.4674, 0.2162, 0.9237]], "relaxed_in": "r²SCAN", "starting_structure": "a calculated one from the Materials Project"}, "values": {"energy_to_exchange_two_nearby_atoms_eV": 6.82}, "ground_state": {"method": "r²SCAN", "program": "dft", "energy_above_hull_meV_per_atom": 0, "magnetic_order": "none"}, "notes_on_the_results": {"notes": ["The cheapest pair that stays exchanged is C3–Y1 (3.37 Å), whose exchange takes 6.82 eV.", "The exchanged Y ends 1.2 Å and the exchanged C ends 1.6 Å from the site that it was given, so the energy is that of what the swap turns into, and not of a plain pair of antisites. The distances that shorten by 0.4 Å or more, to under 3.6 Å, are 1 Y–Y from 3.65 to 3.08 Å, 2 C–C from 2.49 to 1.32 Å, 1 C–Y from 3.54 to 2.42 Å, 1 C–Y from 2.85 to 2.42 Å, 1 Y–Y from 3.92 to 3.48 Å, 1 C–Y from 3.25 to 2.47 Å and 15 more, which may include new bonds. Besides, 2 C and 2 Y move by 0.9 to 1.6 Å.", "A learned potential (PET-OMat) gave DFT its first guesses, and found no other low minimum by pushing the atoms around this pair, leaving aside any in which it goes back. Also relaxed: C3–Y2 (3.67 Å) from a pushed guess, 0.55 eV higher; C3–Y2 (3.70 Å), 0.57 eV higher; C3–Y2 (3.67 Å) from its first guess, 0.63 eV higher; C2–Y2 (4.95 Å), 1.35 eV higher. C1–Y2 (2.54 Å), C1–Y2 (2.63 Å), C4–Y1 (2.44 Å), C4–Y2 (2.49 Å), C2–Y2 (2.70 Å), C3–Y2 (2.99 Å), C3–Y1 (2.65 Å), C2–Y2 (2.66 Å), C4–Y1 (2.58 Å), C1–Y1 (2.45 Å), C4–Y1 (2.53 Å), C2–Y1 (2.59 Å), C3–Y1 (2.82 Å), C2–Y1 (2.85 Å), C2–Y2 (2.50 Å), C3–Y1 (2.49 Å), C3–Y2 (3.51 Å) and C4–Y1 (3.50 Å) don't count, since on relaxing one of the two atoms goes back to its own site. Further pairs were relaxed only with that potential, which puts C1–Y1 (4.50 Å), C1–Y1 (4.40 Å), C2–Y2 (4.42 Å) and 6 more higher, though it can misrank them. The relaxation kept any symmetry that the pair has, which may be all that stops its atoms from going back.", "The remaining notes are on the crystal's structure and ground state.", "The ground state's bands, in r²SCAN, touch or overlap only slightly, and that functional can close a real gap."]}, "run_times": {"this_property": ["The learned potential PET-OMat, relaxations of a supercell with an antisite pair, 2 runs (110 atoms): 2.9 min (16 defect positions) and 3.8 min (15 defect positions) on 16 vCPUs.", "r²SCAN relaxation in a fixed cell, 24 runs (110 atoms, 12 k-points): from 90 s (6 steps) to 6.6 min (28 steps) on 16 vCPUs (AMD EPYC), summing to 94 min.", "r²SCAN single point, 3 runs: from 10 s (22 atoms, 60 k-points) to 8.6 min (110 atoms, 120 k-points) on 16 vCPUs (AMD EPYC), summing to 9.7 min.", "Together these used 29 vCPU-hours.", "Its runs, timed or not, include those on the perfect crystal."]}}